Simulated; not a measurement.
{"formula": "BaPdThSe3", "space_group": "Cmcm", "property": "relaxed structure and formation energy", "method": {"name": "r²SCAN+rVV10", "program": "our DFT code"}, "notes": ["A learned potential took the relaxation's first steps, and DFT finished it. No distortion of lower symmetry was looked for, except any that an order of spins or orbitals brings, so the crystal may be unstable against one.", "The values with spin–orbit coupling rest on a further run, with no atom moved. All the others leave it out. In our tests on ThN and ThTe, the coupling raised the formation energy by 0.01 eV per atom in our DFT code, but by 0.06 and 0.03 in VASP.", "The hull is built from a list of measured and predicted phases of these elements, in the same method. Most of those were relaxed by a learned potential and then loosely by DFT, which in a few left the potential's cell as it was.", "In our tests the cohesive energies of 22 transition metals missed by 0.4 eV per atom on average, and a compound carries its elements' errors in proportion.", "In our tests the cohesive energies of Th to Cm missed by up to 1 eV per atom.", "A label such as Se1 counts that element's sites, in the structure's order.", "The formation energy is relative to bcc Ba, fcc Pd (ferromagnetic in r²SCAN+rVV10, unlike the real metal; the moments lower that metal by about 10 meV per Pd atom), fcc Th and trigonal Se.", "Our list of phases has no other structure of this formula, so none was compared.", "Thorium has no stable isotope, so this crystal is radioactive."], "caution": "Some of these results are doubtful; see the notes after them.", "structure": {"cell": {"a": 4.228, "b": 14.198, "c": 10.643}, "sites": [["Ba", "4c", 0, 0.2517, 0.25], ["Pd", "4c", 0, 0.5302, 0.25], ["Th", "4a", 0, 0, 0], ["Se", "4c", 0, 0.9212, 0.25], ["Se", "8f", 0, 0.36, 0.5559]], "relaxed_in": "r²SCAN+rVV10", "before_relaxation": {"source": "a calculated one from the Alexandria database", "space_group": "Cmcm", "cell": {"a": 4.267, "b": 14.39, "c": 10.739}, "sites": [["Ba", "4c", 0, 0.251, 0.25], ["Pd", "4c", 0, 0.5293, 0.25], ["Th", "4a", 0, 0, 0], ["Se", "4c", 0, 0.9217, 0.25], ["Se", "8f", 0, 0.3619, 0.556]]}}, "values": {"formation_energy_eV_per_atom": -1.861, "energy_above_hull_meV_per_atom": 1, "cohesive_energy_eV_per_atom": 5.38, "band_gap_eV": 1.02, "gap_is_direct": false, "least_direct_gap_eV": 1.05, "density_g_per_cm3": 7.41, "volume_Å3_per_atom": 26.62, "magnetic_order": "none", "formation_energy_with_spin_orbit_eV_per_atom": -1.858, "band_gap_with_spin_orbit_eV": 1.01, "least_direct_gap_with_spin_orbit_eV": 1.04, "dimensions_of_bonding": 3, "is_polar": false, "nearest_neighbours_Å": {"Pd–Se": 2.59, "Th–Se": 2.89, "Ba–Se": 3.2}, "neighbours": {"Ba": "8 Se (2 at 3.20, 4 at 3.35 and 2 at 3.60 Å)", "Pd": "4 Se (2 at 2.59 and 2 at 2.62 Å) and 4 Th at 3.43 Å [PdSe₄ tetrahedron]", "Th": "6 Se (2 at 2.89 and 4 at 2.96 Å) and 4 Pd at 3.43 Å [ThSe₆ octahedron, angles 86 to 94°]", "Se1": "2 Pd at 2.62 Å (108° apart), 2 Th at 2.89 Å and 2 Ba at 3.20 Å", "Se2": "1 Pd at 2.59 Å, 2 Th at 2.96 Å and 3 Ba (2 at 3.35 and 1 at 3.60 Å)"}, "shortest_distances_of_other_pairs_Å": {"Ba–Pd": 3.79}, "lowest_mixture_of_other_formulas": [{"formula": "BaTh2Se5", "space_group": "P2_1/c", "share_of_atoms": 0.667, "formation_energy_eV_per_atom": -2.195, "structure_is_by_analogy": true}, {"formula": "BaSe", "space_group": "Fm-3m", "share_of_atoms": 0.167, "formation_energy_eV_per_atom": -2.395, "structure_is_from": "the Materials Project"}, {"formula": "Pd", "share_of_atoms": 0.167}], "energy_above_that_mixture_meV_per_atom": 1}, "notes_on_the_results": {"notes": ["Through its 8 Se, Ba shares faces with 2 Ba, edges with 4 Ba, 3 Pd and 6 Th, and corners with 4 Pd and 4 Th. Through its 4 Se, Pd shares edges with 3 Ba and 4 Th, and corners with 4 Ba and 2 Pd (Pd–Se–Pd 108°). Through its 6 Se, Th shares edges with 6 Ba, 4 Pd and 2 Th, and corners with 4 Ba and 2 Th (Th–Se–Th 134°).", "The relaxed crystal is itself among the listed phases, one from Alexandria.", "No moments survive from a start with parallel spins.", "The band gap is indirect, from Γ to the zone-boundary point k = (0, 1, 0). The least direct gap lies at the zone-boundary point k = (0, 1, 0). Here k is in the reciprocal axes of the conventional cell.", "At its size, the gap in r²SCAN+rVV10 is typically 20 to 40% too narrow, by our tests, and can be under half the real one."], "on_the_method": {"known_error": "On compounds with a large volume per atom in our tests, it missed measured formation enthalpies by 0.06 eV per atom and volumes by 1.7% on average. Its competing phases and elements may have used any of our builds. Put on one zero, their energies agreed within 0.13 meV per atom in nine of ten, but about one magnetic run in fifty ended in another state."}}, "run_times": {"relaxation_and_ground_state": ["The learned potential PET-MAD, first guess at the structure, which DFT may not use (12 atoms): 16 s on 4 vCPUs (AMD EPYC).", "Our DFT code, r²SCAN+rVV10 single point, 3 runs (12 atoms): from 21 s (24 k-points) to 25 s (48 k-points, spin-polarised) on 4 vCPUs (Intel Xeon), summing to 68 s.", "Our DFT code, r²SCAN+rVV10 relaxation (12 atoms, 81 k-points, 6 steps): 13 s on 16 vCPUs (Intel Xeon).", "Our DFT code, r²SCAN+rVV10 single point with band energies (12 atoms, 48 k-points, bands at 52 k-points): 13 s on 16 vCPUs (Intel Xeon).", "Our DFT code, r²SCAN+rVV10 single point with band energies (12 atoms, 48 k-points, bands at 8 k-points): 10 s on 4 vCPUs (AMD EPYC).", "Our DFT code, r²SCAN+rVV10+SOC single point with band energies (12 atoms, 24 k-points, bands at 8 k-points): 16 s on 16 vCPUs (AMD EPYC).", "Together these used 17 vCPU-minutes."]}}